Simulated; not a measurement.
{"formula": "CoNi9Cu2", "space_group": "P4/mmm", "property": "electric field gradients and quadrupole couplings", "method": {"name": "r²SCAN", "program": "our DFT code", "known_error": "In our tests on 74 crystals, none a known magnet or with a U, 83 quadrupole couplings lay typically 10% from the measured ones, but small ones can be far off, and in four salts with nearly degenerate d orbitals Fe's Mössbauer splittings were mostly 1.6 to 3 times too large."}, "notes": ["The gradients are for atoms at rest. Vzz is the tensor's principal value of largest size. A coupling is the size of eQVzz/h, for the isotope's tabulated quadrupole moment Q (Stone, IAEA, INDC(NDS)-0833, 2021). A site's number counts its element's sites in the structure's order.", "The gradient at Ni1, Ni2, Ni3 and Ni4 is less sure than the known error says. In our repeats of gradients over 0.3 × 10²¹ V/m² that passed our other checks, our DFT code's and VASP's sizes differed by over a quarter at 17 of 48 sites of Ni and 12 of 44 of Ir, against 4% of all others.", "The gradients are those of the magnetic state, whose order, uneven filling of the orbitals or slight distortion can give a site a gradient or an asymmetry that the structure's symmetry forbids. Where it makes a site's atoms differ, the largest is given. An NQR line leaves out the hyperfine field of that order, which would split it.", "The remaining notes are on the crystal's structure and ground state.", "r²SCAN puts the magnetic metals Cr, Fe and Co too low in energy beside many of their compounds, so one that has been made can seem unstable, most of all where that element is among its competing phases.", "r²SCAN can give a metal moments that are too large, or that the real one lacks, and can choose the wrong order."], "caution": "Some of these results are doubtful; see the notes after them.", "structure": {"cell": {"a": 3.495, "c": 10.469}, "sites": [["Co", "1a", 0, 0, 0], ["Ni", "1c", 0.5, 0.5, 0], ["Ni", "2e", 0, 0.5, 0.5], ["Ni", "2h", 0.5, 0.5, 0.3325], ["Ni", "4i", 0, 0.5, 0.1638], ["Cu", "2g", 0, 0, 0.3332]], "relaxed_in": "r²SCAN", "starting_structure": "a calculated one from the Alexandria database"}, "values": {"sites": {"Co": {"Vzz_1e21_V_per_m2": 2.83, "asymmetry": 0.0, "isotope": "59Co", "quadrupole_coupling_size_MHz": 28.7, "highest_NQR_line_MHz": 6.16}, "Ni1": {"Vzz_1e21_V_per_m2": -0.52, "asymmetry": 0.0, "isotope": "61Ni", "quadrupole_coupling_size_MHz": 2.02, "highest_NQR_line_MHz": 1.01}, "Ni2": {"Vzz_1e21_V_per_m2": 1.44, "asymmetry": 0.31, "isotope": "61Ni", "quadrupole_coupling_size_MHz": 5.64, "highest_NQR_line_MHz": 2.87}, "Ni3": {"Vzz_1e21_V_per_m2": 2.08, "asymmetry": 0.0, "isotope": "61Ni", "quadrupole_coupling_size_MHz": 8.13, "highest_NQR_line_MHz": 4.07}, "Ni4": {"Vzz_1e21_V_per_m2": -0.52, "asymmetry": 0.33, "isotope": "61Ni", "quadrupole_coupling_size_MHz": 2.05, "highest_NQR_line_MHz": 1.04}, "Cu": {"Vzz_1e21_V_per_m2": 0.44, "asymmetry": 0.0, "Vzz_axis": "along c", "isotope": "63Cu", "quadrupole_coupling_size_MHz": 2.34, "highest_NQR_line_MHz": 1.17}}}, "ground_state": {"method": "r²SCAN", "program": "our DFT code", "energy_above_hull_meV_per_atom": 38, "magnetic_order": "ferromagnetic"}, "notes_on_the_results": {"notes": ["At Cu, a coarser mesh of k-points changes the gradient by 10%.", "By Löwdin's projections, Cu's d orbitals hold 9.74 electrons, and dxy + dx²−y² − (dxz + dyz)/2 − dz² is 0.00, with z along the axis of Vzz. These counts move charge from anions to cations, so they compare only between sites with like neighbours, and to about 0.03 electron. A positive imbalance makes Vzz more positive, but uneven p orbitals, which aren't counted, often outweigh it.", "At Co, Ni1, Ni2, Ni3 and Ni4, a coarser mesh of k-points may change the gradient by up to a quarter, or by 0.04 × 10²¹ V/m² where it is small."]}, "run_times": {"this_property": ["Our DFT code, r²SCAN single point with electric field gradients, 2 runs (12 atoms, spin-polarised): 64 s (726 k-points) and 1.8 min (1,452 k-points) on 16 vCPUs (Intel Xeon).", "Our DFT code, r²SCAN single point (12 atoms, 726 k-points, spin-polarised): 55 s on 16 vCPUs (Intel Xeon).", "Together these used 60 vCPU-minutes."]}}